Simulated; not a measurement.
{"series": "Scattering at the faces of Mo (bcc), with one adsorbed H in the cell", "what_changes": "the face", "about": "These values are gathered from the members' own records, and the series may have further members that aren't given here. A pair of members is compared in the methods that have both. The methods disagree on it if two put it in opposite orders, each by more than any stated margin, and it's otherwise too close to tell if one is within that margin. Signs are counted likewise. A percentage is null where the mean size is within the margin. Agreement between methods doesn't show that they're right.", "quantities": [{"quantity": "the defect's cross-section, in Å²", "methods_and_checks": ["Plane-wave PAW DFT in the DFT code gave the probabilities with which the face reflects each Bloch state at the Fermi level of a half-infinite crystal into each other one. Boltzmann's equation then gave what that costs a current along the face, with the crystal's own band velocities and one mean free path for all states. Nothing is fitted. Structures were relaxed in r²SCAN (with rVV10 under a sheet), in cells about 1 nm wide, but for steps and ordered layers. A learned potential first relaxed any defects and roughness, and annealed or melted any cover that was laid at random, which may have ordered. All methods share those structures. Faces and their endings were chosen by their geometry, and not by their energies. drift_lost is 0 for a face that keeps every electron's velocity along it, and 1 for a diffuse one, and it passes 1 where electrons are turned back. One minus it is the specularity that gives a thick film the same resistivity under Fuchs' boundary condition on this crystal's own Fermi surface. That isn't the one that the free-electron formula would fit, nor the share that keeps its wavevector. The added resistivity times the thickness is for one such face on a film that is much thicker than the mean free path, and doesn't depend on that path. Both are means over the current's directions in the face, unless one is named. A point defect's cross-section is the rise in drift_lost over the flat bare face's, times the area for each defect. The atoms are frozen. Left out are roughness on scales beyond the cell, any conduction by surface states or by a covering layer itself, collisions while an electron lingers at the face, and a thin film's own quantised bands. This method missed its lab check. The main method differed from 14 measured rises in resistivity of thin single-crystal films, of 6 elemental metals, by a factor of 1.8 on average (all too low), with a guessed roughness or cover and the other face diffuse. In the one magnet it was over fourfold too low. It differed from 12 measured effects of covering or roughening a face by a factor of 2.0 on average, and on differences between one metal's covers did hardly better than predicting none. Nearly all of those measurements are from one laboratory. No compound has a firm check. Earlier calculations of scattering at faces missed too. For adsorbates in eight small cells, a cutoff of 570 eV, a thicker slab and a denser self-consistent mesh each moved drift_lost by at most 1.5%, four times the summed k-points by at most 3% (but one bare face's by 7%), and a deeper and finer relaxation by at most 6%. Cells 1.5 times as wide moved it by at most 3% for four rough faces and by +13% for an oxidised one, and raised four lone adsorbates' cross-sections by 0 to 23%. A smearing of 0.2 eV can itself change a face's reflections. Quantum wave packets, in tight-binding models fitted to DFT, were run on wide unrelaxed films 4 to 10 nm thick, with a lifetime of 15 fs. Their rise over the bulk's resistivity was the following multiple of this model's for the same finite film: 1.07 to 1.4 for rough Cu(111) and Cu(100), 1.4 to 1.6 for rough Rh(111), 1.6 to 2.4 for rough Mo(100), 0.8 to 0.9 for flat Cu(111), 1.2 to 1.3 for flat Rh(111), and 1.6 to 1.9 for flat Mo(100). On flat Cu(100) they gave a rise of 2 to 4%, where this model gives under 0.5%."], "members": [{"member": "Mo(110)", "note": "It has one in each 112 Å².", "r²SCAN": 8.1, "PBEsol": 8.6, "LAK": 9.4}, {"member": "Mo(100)", "note": "It has one in each 159 Å². In this cell the flat bare face is reconstructed, with its outermost atoms 0.25 Å rms off the crystal's period. It may differ in another cell or when warm.", "r²SCAN": 7.1, "PBEsol": 5.8, "LAK": 7.0}, {"member": "Mo(211)", "note": "It has one in each 146 Å².", "r²SCAN": 9.6, "PBEsol": 9.4, "LAK": 9.9}, {"member": "Mo(111)", "note": "It has one in each 155 Å².", "r²SCAN": -1.6, "PBEsol": -1.6, "LAK": -0.2}], "agreement": {"margin": 1.5, "all methods": {"on_each_member's_sign": {"agree": 3, "disagree": 0, "too_close_to_tell": 1}, "on_each_pair's_order": {"agree": 4, "disagree": 0, "too_close_to_tell": 2}}, "PBEsol against r²SCAN": {"on_each_member's_sign": {"agree": 4, "disagree": 0}, "on_each_pair's_order": {"agree": 4, "disagree": 0, "too_close_to_tell": 2}, "mean_difference": -0.25, "mean_absolute_difference_as_percent_of_the_mean_size": 7.6, "mean_absolute_difference_in_changes_between_members_as_percent_of_their_mean_size": 16.2}, "LAK against r²SCAN": {"on_each_member's_sign": {"agree": 3, "disagree": 0, "too_close_to_tell": 1}, "on_each_pair's_order": {"agree": 4, "disagree": 0, "too_close_to_tell": 2}, "mean_difference": 0.725, "mean_absolute_difference_as_percent_of_the_mean_size": 11.7, "mean_absolute_difference_in_changes_between_members_as_percent_of_their_mean_size": 15.9}}}, {"quantity": "the rise in resistivity times thickness for one defect on each nm², in µΩ cm nm", "methods_and_checks": ["Plane-wave PAW DFT in the DFT code gave the probabilities with which the face reflects each Bloch state at the Fermi level of a half-infinite crystal into each other one. Boltzmann's equation then gave what that costs a current along the face, with the crystal's own band velocities and one mean free path for all states. Nothing is fitted. Structures were relaxed in r²SCAN (with rVV10 under a sheet), in cells about 1 nm wide, but for steps and ordered layers. A learned potential first relaxed any defects and roughness, and annealed or melted any cover that was laid at random, which may have ordered. All methods share those structures. Faces and their endings were chosen by their geometry, and not by their energies. drift_lost is 0 for a face that keeps every electron's velocity along it, and 1 for a diffuse one, and it passes 1 where electrons are turned back. One minus it is the specularity that gives a thick film the same resistivity under Fuchs' boundary condition on this crystal's own Fermi surface. That isn't the one that the free-electron formula would fit, nor the share that keeps its wavevector. The added resistivity times the thickness is for one such face on a film that is much thicker than the mean free path, and doesn't depend on that path. Both are means over the current's directions in the face, unless one is named. A point defect's cross-section is the rise in drift_lost over the flat bare face's, times the area for each defect. The atoms are frozen. Left out are roughness on scales beyond the cell, any conduction by surface states or by a covering layer itself, collisions while an electron lingers at the face, and a thin film's own quantised bands. This method missed its lab check. The main method differed from 14 measured rises in resistivity of thin single-crystal films, of 6 elemental metals, by a factor of 1.8 on average (all too low), with a guessed roughness or cover and the other face diffuse. In the one magnet it was over fourfold too low. It differed from 12 measured effects of covering or roughening a face by a factor of 2.0 on average, and on differences between one metal's covers did hardly better than predicting none. Nearly all of those measurements are from one laboratory. No compound has a firm check. Earlier calculations of scattering at faces missed too. For adsorbates in eight small cells, a cutoff of 570 eV, a thicker slab and a denser self-consistent mesh each moved drift_lost by at most 1.5%, four times the summed k-points by at most 3% (but one bare face's by 7%), and a deeper and finer relaxation by at most 6%. Cells 1.5 times as wide moved it by at most 3% for four rough faces and by +13% for an oxidised one, and raised four lone adsorbates' cross-sections by 0 to 23%. A smearing of 0.2 eV can itself change a face's reflections. Quantum wave packets, in tight-binding models fitted to DFT, were run on wide unrelaxed films 4 to 10 nm thick, with a lifetime of 15 fs. Their rise over the bulk's resistivity was the following multiple of this model's for the same finite film: 1.07 to 1.4 for rough Cu(111) and Cu(100), 1.4 to 1.6 for rough Rh(111), 1.6 to 2.4 for rough Mo(100), 0.8 to 0.9 for flat Cu(111), 1.2 to 1.3 for flat Rh(111), and 1.6 to 1.9 for flat Mo(100). On flat Cu(100) they gave a rise of 2 to 4%, where this model gives under 0.5%."], "members": [{"member": "Mo(110)", "note": "It has one in each 112 Å².", "r²SCAN": 0.86, "PBEsol": 0.89, "LAK": 1.03}, {"member": "Mo(100)", "note": "It has one in each 159 Å². In this cell the flat bare face is reconstructed, with its outermost atoms 0.25 Å rms off the crystal's period. It may differ in another cell or when warm.", "r²SCAN": 0.91, "PBEsol": 0.72, "LAK": 0.94}, {"member": "Mo(211)", "note": "It has one in each 146 Å².", "r²SCAN": 1.11, "PBEsol": 1.04, "LAK": 1.18}, {"member": "Mo(111)", "note": "It has one in each 155 Å².", "r²SCAN": -0.18, "PBEsol": -0.18, "LAK": -0.02}], "agreement": {"margin": 0.2, "all methods": {"on_each_member's_sign": {"agree": 3, "disagree": 0, "too_close_to_tell": 1}, "on_each_pair's_order": {"agree": 3, "disagree": 0, "too_close_to_tell": 3}}, "PBEsol against r²SCAN": {"on_each_member's_sign": {"agree": 3, "disagree": 0, "too_close_to_tell": 1}, "on_each_pair's_order": {"agree": 3, "disagree": 0, "too_close_to_tell": 3}, "mean_difference": -0.0575, "mean_absolute_difference_as_percent_of_the_mean_size": 9.5, "mean_absolute_difference_in_changes_between_members_as_percent_of_their_mean_size": 18.6}, "LAK against r²SCAN": {"on_each_member's_sign": {"agree": 3, "disagree": 0, "too_close_to_tell": 1}, "on_each_pair's_order": {"agree": 3, "disagree": 0, "too_close_to_tell": 3}, "mean_difference": 0.107, "mean_absolute_difference_as_percent_of_the_mean_size": 14.1, "mean_absolute_difference_in_changes_between_members_as_percent_of_their_mean_size": 13.0}}}]}